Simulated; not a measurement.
{"formula": "LaTl3", "space_group": "Pm-3m", "property": "optical response and colour of a metal", "method": {"name": "r²SCAN", "program": "dft", "known_error": "In our tests on 21 metals, its reflectance near 633 nm missed the measured one by 4 percentage points in the median, but by 19 to 28 in copper, TiN and AuAl₂, and in an earlier test by 38 in VN."}, "notes": ["The spectrum is that of independent particles, without local fields or spin–orbit coupling. The free electrons' damping isn't calculated, but taken as 0.1 eV. The transitions between bands are smeared by 0.1 eV, and their lifetimes, which would smooth peaks and dips, are left out.", "A reflectance is a flat surface's at normal incidence, and the colour is that of its mirror reflection in daylight. They and ε are means over polarisations. The film is free-standing and has that mean ε, and the sunlight is AM1.5G. The sphere is far smaller than the wavelength, and a value for a range is a mean over photon energy.", "r²SCAN misplaces the f levels of La, so the transitions from or to them are unreliable.", "The lowest plasmon is taken as the first energy at which ε₁ rises through zero with an ε₂ under 2, or under 5 if that zero is sharp. The strongest peak of energy loss can lie far higher. Over 8 eV ε₁ often grazes zero, so the plasmon can be many eV wide, and another zero could have counted. Its energy hasn't been tested against measurement."], "caution": "The crystal's structure or ground state is in some doubt; see the notes after the results.", "values": {"unscreened_plasma_energy_of_free_electrons_eV": 5.66, "lowest_plasmon_eV": 10.88, "interband_onset_eV": null, "reflectance_percent": {"450 nm": 57, "550 nm": 74, "633 nm": 77, "650 nm": 76}, "permittivity_at_633_nm": {"ε1": -20, "ε2": 16}, "interband_ε2": {"0.5 eV": 96, "0.75 eV": 50, "1 eV": 41, "1.25 eV": 33, "1.5 eV": 27, "2 eV": 14, "3 eV": 7.6, "5 eV": 4.9}, "plasmonic_quality_−ε1/ε2_at_633_nm": 1.2, "colour_CIELAB": {"L*": 89, "a*": -2, "b*": 13, "C*": 13}, "sunlight_absorbed_by_an_opaque_piece_percent": 27, "daylight_through_a_10_nm_film_percent": 31, "absorption_of_a_small_sphere_in_water_um2_per_um3": {"400 to 700 nm": 22, "700 to 1350 nm": 3.3}, "mean_interband_ε2_from_800_to_2500_nm": 44}, "structure": {"cell": {"a": 4.863}, "sites": [["La", "1a", 0, 0, 0], ["Tl", "3c", 0, 0.5, 0.5]], "relaxed_in": "r²SCAN", "starting_structure": "a calculated one from the Materials Project"}, "ground_state": {"method": "r²SCAN", "program": "dft", "energy_above_hull_meV_per_atom": 0, "magnetic_order": "none"}, "notes_on_the_results": {"notes": ["With the transitions between bands, the lowest plasmon lies at 10.88 eV, where the mean ε₁ rises through zero and ε₂, with the free electrons' part, is 0.50.", "Up to 8 eV, the mean ε₂ of the transitions between bands has a local peak of 9.8 at 3.6 eV. It is already over 1 at 0.3 eV, the lowest energy that is looked at, so no onset is given. A clear window, in which it stays under 1 just above the plasmon, is looked for only where the plasmon lies under 5 eV.", "The absorption of a small sphere of it in water has no strong, clear peak between 0.5 and 5 eV, but rises to 106 μm² per μm³ by 5 eV. The sphere's plasmon needs ε₁ near −3.5 and a small ε₂.", "The remaining notes are on the crystal's structure and ground state.", "Learned potentials relaxed some other structures of this formula and put them higher, and DFT didn't calculate them, so one may still be lower.", "Spin–orbit coupling takes the ground state's density of states at the Fermi level from 0.54 to 0.67 per eV per atom."]}, "run_times": {"this_property": ["r²SCAN single point with independent-particle optics (4 atoms, 500 k-points, 44 empty bands): 80 s on 4 vCPUs (AMD EPYC)."]}}